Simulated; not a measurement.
{"formula": "MoTeS", "space_group": "P6_3mc", "property": "one free layer's structure and bands, and the energy to peel it off the crystal", "method": {"name": "r²SCAN+rVV10", "program": "dft", "known_error": "In our tests its exfoliation energies lay within the wide scatter of measurements for three crystals and 35% under the one measurement for a fourth, the gaps of 11 monolayers were on average a fifth narrower than tunnelling spectra give on a substrate (which itself narrows them), and the ionisation energies of three dichalcogenides were within 0.15 eV of the usual values on a substrate, so that with the narrow gaps their affinities came out 0.4 to 0.6 eV too large, while wide-gap BN's ionisation energy was 1.5 eV too small."}, "notes": ["A layer's two faces differ, and the crystal's layers all point one way, so the free layer's energy includes that of the field across it, which the crystal lacks.", "The layer is polar, so its ionisation energies and affinities are for its lower face and then its upper one, by the heights in its structure.", "The layer's values leave out spin–orbit coupling, which can narrow a gap by several tenths of an eV, and move its edges, where they have Te states.", "The shortest contact between the crystal's layers is Te–S.", "The layer was relaxed with about 14 Å of vacuum between its images, keeping its symmetry, and wasn't tested for distortions or unstable vibrations. Its cell is converged to about 0.3% by its stress, with any steps made between relaxations in fixed cells.", "The space group and the ground state are the bulk crystal's, as are the sizes of the errors in the later notes, though their warnings about the method hold for the layer too.", "The remaining notes are on the crystal's structure and ground state.", "Without spin–orbit coupling, a narrow gap in r²SCAN+rVV10 of a compound of Sb, Te, Hg or Tl can be too wide as well as too narrow."], "caution": "Some of these results are doubtful; see the notes after them.", "structure": {"free_layer": {"layer_group_in_its_standard_setting": "p3m1", "cell": {"a": 3.352, "b": 3.352, "gamma": 120.0}, "columns": ["element", "x", "y", "height_Å"], "atoms": [["Mo", 0.6667, 0.3333, 0.209], ["Te", 0.3333, 0.6667, -1.678], ["S", 0.3333, 0.6667, 1.678]], "relaxed_in": "r²SCAN+rVV10"}, "bulk_crystal": {"cell": {"a": 3.352, "c": 13.166}, "sites": [["Mo", "2b", "1/3", "2/3", 0], ["Te", "2b", "1/3", "2/3", 0.3559], ["S", "2b", "1/3", "2/3", 0.6113]], "relaxed_in": "r²SCAN+rVV10", "starting_structure": "a calculated one from the Open Quantum Materials Database"}}, "values": {"exfoliation_energy_meV_per_Å2": 29.3, "exfoliation_energy_meV_per_atom": 95, "layer_band_gap_eV": 1.12, "layer_gap_is_direct": false, "layer_least_direct_gap_eV": 1.52, "layer_valence_top_at": "Γ", "layer_conduction_bottom_at": "K", "layer_ionisation_energy_eV": [4.57, 6.09], "layer_electron_affinity_eV": [3.45, 4.97], "layer_step_in_vacuum_level_eV": 1.52, "layer_magnetic_order": "none", "layer_thickness_between_outermost_nuclei_Å": 3.36, "layer_strain_when_freed_percent": 0.0, "layer_spacing_in_the_crystal_Å": 6.58, "shortest_contact_between_layers_Å": 3.76}, "ground_state": {"method": "r²SCAN+rVV10", "program": "dft", "energy_above_hull_meV_per_atom": 55, "magnetic_order": "none"}, "notes_on_the_results": {"notes": ["Where the edges lie is less sure than the gap, since other valleys may come close.", "The layer's gap in HSE06 isn't given, since that is set up only for a layer with a gap of its own whose two faces' vacuum levels differ by under 0.5 eV.", "In the DFT code's r²SCAN+rVV10, with no dipole correction, the layer's gap is 1.12 eV with spin–orbit coupling and 1.14 eV without. Without the dipole correction, the field of the layer's images can move both these results, so neither can be set against the 1.12 eV that it has with that correction.", "The gap with spin–orbit coupling isn't given as a value, since its run lacks a dipole correction."]}, "run_times": {"this_property": ["r²SCAN+rVV10 single point, 8 runs: from 6 s (3 atoms, 81 k-points, cell with vacuum) to 21 s (6 atoms, 243 k-points) on 4 vCPUs (AMD EPYC), summing to 90 s.", "r²SCAN+rVV10 relaxation in a fixed cell (3 atoms, 81 k-points, cell with vacuum, 5 steps): 9 s on 4 vCPUs (AMD EPYC).", "r²SCAN+rVV10 single point with band energies, 4 runs (3 atoms, 49 k-points, cell with vacuum): from 6 s (bands at 9 k-points) to 12 s (bands at 39 k-points) on 4 vCPUs (AMD EPYC), summing to 37 s.", "r²SCAN+rVV10+SOC single point with band energies (3 atoms, 36 k-points, bands at 12 k-points, cell with vacuum): 12 s on 4 vCPUs (AMD EPYC).", "Together these used 9.9 vCPU-minutes."]}}